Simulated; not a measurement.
{"formula": "AmTa4O11", "space_group": "P6_322", "property": "orbital make-up of the electronic states", "method": {"name": "r²SCAN, with Löwdin's projections of the states", "program": "our DFT code", "known_error": "In our tests on 61 crystals, our DFT code and VASP agreed within 0.05 eV on a centre and 1 point on a share nine times in ten, but another choice of orbitals often changes a share by 10 to 60% of itself, and typically moves a centre by 0.1 eV, or by 0.3 for an early metal's d and 0.7 for a metal's p."}, "notes": ["Our DFT code projects the states on free atoms' orbitals, made orthogonal by Löwdin's method, and our own script averages over energy, so counts and shares are approximate.", "A shell's centre is the mean energy of the middle 80% of its filled states, over all its element's atoms, and its marks are the means around their 10% and 90% points. Its count includes its share of the bonds, so a formally empty shell has one too.", "What a shell has below the lowest energy that is counted, as in the 2s bands of N, O and F, is left out, so its count can be short.", "Energies are from the Fermi level, and states are counted down to −12 eV. A shell may have gaps between its marks, so its centre is a mean and needn't be a level. Weight in a distant band can pull a mark far out, and the centre too.", "In reality the 5f states of Am are much changed by spin–orbit coupling and by correlation, which are left out, so their figures are only a rough guide.", "Densities of states are of both spins, and are converged to about 5%, except beside narrow peaks and in dips. Those at the Fermi level are averaged over about 0.1 eV, so beside a steep edge they take in its tail.", "The rest of the states lies in shells that aren't named, such as most elements' outer s, or in no orbital, as between the atoms. Most metals' empty p shells aren't projected on, so their neighbours' counts and shares take in part of that weight.", "The d shell of Am is wide enough to take in part of the neighbours' states, so its weight in the filled states and at the Fermi level can be too high.", "These states are calculated without spin–orbit coupling, which would split Ta 5d.", "The remaining notes are on the crystal's structure and ground state.", "Nearly all the compounds of Am from which the hull is built are copies of like elements' compounds, so a missing competing phase is likelier than usual.", "A partly filled 5f shell has several states in r²SCAN, and a calculation can end in one that is up to 0.1 eV per atom above the lowest, with another gap and another ranking of the magnetic orders. In our tests against measurement, r²SCAN bound trivalent americium too weakly, by about 0.8 eV for each Am atom, and tetravalent by 0.4. So it can make americium divalent where it really isn't.", "The ground state's moments on americium are the spins alone, without the orbital moments that spin–orbit coupling brings. In trivalent americium, the usual kind, the orbital moment cancels the spin, so americium may really have no moment.", "r²SCAN puts the filled 5f levels of americium too high and the empty ones too low, which can close a gap, and then makes its magnetic order unreliable.", "Without a U, r²SCAN can turn an insulating oxide or halide with moments into a metal.", "r²SCAN can give a metal moments that are too large, or that the real one lacks, and can choose the wrong order."], "caution": "The crystal's structure or ground state is in some doubt; see the notes after the results.", "structure": {"cell": {"a": 6.258, "c": 12.389}, "sites": [["Am", "2c", "1/3", "2/3", 0.25], ["Ta", "2d", "1/3", "2/3", 0.75], ["Ta", "6g", 0.6436, 0, 0], ["O", "4f", "1/3", "2/3", 0.0336], ["O", "6g", 0.2447, 0, 0], ["O", "12i", 0.0592, 0.4344, 0.6548]], "relaxed_in": "r²SCAN", "starting_structure": "a guess, made by putting other elements into another crystal's structure, with its cell estimated from like compounds, by learned potentials and a fit to DFT's volumes"}, "values": {"filled_shells": {"Am 6d": {"electrons_per_atom": 0.9, "centre_eV": -6.68, "lower_mark_eV": -8.8, "upper_mark_eV": -4.7}, "Am 5f": {"electrons_per_atom": 6.7, "centre_eV": -0.47, "lower_mark_eV": -1.0, "upper_mark_eV": -0.2}, "Ta 5d": {"electrons_per_atom": 2.3, "centre_eV": -7.62, "lower_mark_eV": -9.3, "upper_mark_eV": -5.0}, "O 2p": {"electrons_per_atom": 4.9, "centre_eV": -6.35, "lower_mark_eV": -8.9, "upper_mark_eV": -4.6}}, "states_at_the_fermi_level_per_eV_per_atom": 0.36, "mean_states_per_eV_per_atom_in_ranges_from_the_fermi_level": {"−1.5 to 0 eV": 0.29, "−0.3 to 0 eV": 0.21, "0 to 0.3 eV": 0.43, "0 to 1.5 eV": 0.53}, "shares_at_the_fermi_level_percent": {"Am 5f": 55, "Ta 5d": 36, "O 2p": 7, "Am 6d": 1, "the rest": 2}, "states_at_the_fermi_level_per_eV_per_atom_of_its_element": {"Am 6d": 0.043, "Am 5f": 3.16, "Ta 5d": 0.52, "O 2p": 0.035}}, "ground_state": {"method": "r²SCAN", "program": "our DFT code", "energy_above_hull_meV_per_atom": 0, "magnetic_order": "ferromagnetic", "kind_of_order_is_decided_in_this_method": false}, "notes_on_the_results": {"notes": ["Within 1.5 eV of the Fermi level the density of states, per eV and atom and averaged over about 0.1 eV, is highest (1.37) at −0.50 eV. It stays above half of that from −0.62 to −0.38 eV. Unaveraged, it is under 0.002, as in a gap or a very light band, from about −4.07 to −0.62 eV.", "The remaining notes are on the crystal's structure and ground state.", "The magnetic order is undecided, since the lowest states are too close to rank with confidence."]}, "run_times": {"this_property": ["Our DFT code, r²SCAN single point with density of states (32 atoms, 147 k-points, 864-point k-mesh for the density of states, spin-polarised): 6.2 min on 16 vCPUs (Intel Xeon)."]}}